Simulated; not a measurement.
{"formula": "VO(HPO4)·4H2O", "space_group": "P-1", "property": "effective masses", "method": {"name": "r²SCAN+U+rVV10 without spin–orbit coupling or phonons, as the bare bands' conductivity masses, averaged over each edge's carriers at 300 K", "program": "The DFT code and BoltzTraP2 26.3.1"}, "notes": ["A carrier's mass is the harmonic mean over directions.", "The distance to the next band is the least at one k-point, among the states within 0.1 eV of the edge.", "A density-of-states mass is that of one band with both spins which would hold as many carriers.", "The moments are held in their order, which a real crystal may have lost at 300 K. Another order, even of nearly the same energy, can halve or double a heavy mass.", "Values are capped at 50 mₑ. A heavier mass is only rough, and the interpolation's noise can make it far too light.", "These masses can depend strongly on the U, and with the same U two codes differed by a quarter in one of our tests. Real carriers in such a crystal may hop as small polarons, which are left out.", "Coordinates of k are in the reciprocal axes of the conventional cell.", "The remaining notes are on the crystal's structure and ground state.", "r²SCAN+U+rVV10 can choose the wrong magnetic order, or give one to a crystal that really has none.", "A U can give moments to a compound with one d electron that really has none, as it does the metal SrVO₃, and VO₂, whose ions really pair."], "caution": "Some of these results are doubtful; see the notes after them.", "values": {"electron_mass_mₑ": "over 50", "electron_masses_by_direction_mₑ": {"at 5° from a": 37, "at 6° from the normal to the ac plane": "over 50", "at 3° from the normal to the ab plane": "over 50"}, "electron_density_of_states_mass_mₑ": 17, "effective_density_of_conduction_states_at_300_K_per_cm3": 1.8e+21, "conduction_bottom_at": "zone-boundary point k = (0, 0.5, 0)", "distance_to_the_next_conduction_band_of_its_spin_eV": 0.0, "distance_to_the_conduction_bottom_of_the_other_spin_eV": 0.75, "hole_mass_mₑ": 7.3, "hole_masses_by_direction_mₑ": {"along a": 2.5, "at 28° from the normal to the ac plane": "over 50", "at 31° from c": "over 50"}, "hole_density_of_states_mass_mₑ": 6.7, "effective_density_of_valence_states_at_300_K_per_cm3": 4.4e+20, "valence_top_at": "Γ", "distance_to_the_next_valence_band_of_its_spin_eV": 0.0, "distance_to_the_valence_top_of_the_other_spin_eV": 1.7}, "structure": {"cell": {"a": 6.358, "b": 8.758, "c": 13.158, "alpha": 91.15, "beta": 104.77, "gamma": 108.6}, "sites": [["V", "2i", 0.0627, 0.3788, 0.3085], ["V", "2i", 0.3439, 0.0053, 0.1979], ["H", "2i", 0.0192, 0.1374, 0.6257], ["H", "2i", 0.0234, 0.7383, 0.102], ["H", "2i", 0.1187, 0.8809, 0.5506], ["H", "2i", 0.178, 0.489, 0.539], ["H", "2i", 0.1355, -0.024, 0.9586], ["H", "2i", 0.2399, 0.2786, 0.0572], ["H", "2i", 0.1876, 0.6764, 0.2635], ["H", "2i", 0.2547, 0.4395, 1.0046], ["H", "2i", 0.2873, 0.8587, 0.4885], ["H", "2i", 0.2932, 0.3629, 0.5146], ["H", "2i", 0.2623, 0.7205, 0.1029], ["H", "2i", 0.2507, 0.6598, 0.9377], ["H", "2i", 0.3259, 0.6818, 0.3847], ["H", "2i", 0.3164, 0.3589, 0.7543], ["H", "2i", 0.3938, 0.0646, -0.0071], ["H", "2i", 0.3485, 0.1094, 0.5048], ["H", "2i", 0.4393, 0.2528, 0.4393], ["H", "2i", 0.4947, 0.6653, 0.0123], ["P", "2i", 0.1311, 1.0007, 0.7558], ["P", "2i", 0.4499, 0.6166, 0.7328], ["O", "2i", -0.0211, 0.3649, 0.1821], ["O", "2i", 0.0347, 0.8568, 0.6696], ["O", "2i", 0.0228, 0.0127, 0.1697], ["O", "2i", 0.1426, 0.157, 0.6952], ["O", "2i", 0.1712, 0.91, 0.4873], ["O", "2i", 0.1787, 0.4131, 0.4834], ["O", "2i", 0.2242, 0.322, 0.9891], ["O", "2i", 0.1805, 0.6262, 0.3295], ["O", "2i", 0.2201, 0.6087, 0.6559], ["O", "2i", 0.1836, 0.7611, 0.1493], ["O", "2i", 0.2706, -0.0003, 0.0203], ["O", "2i", 0.374, 0.0275, 0.8244], ["O", "2i", 0.331, 0.6438, 0.0087], ["O", "2i", 0.3865, 0.3802, 0.335], ["O", "2i", 0.4014, 0.0031, 0.3227], ["O", "2i", 0.4164, 0.4631, 0.7958], ["O", "2i", 0.4582, 0.2207, 0.5111], ["O", "2i", 0.4548, 0.2413, 0.181]], "relaxed_in": "r²SCAN+U+rVV10 (U = 1 eV on V)", "starting_structure": "a measured one from the Crystallography Open Database"}, "ground_state": {"method": "r²SCAN+U+rVV10", "program": "dft", "energy_above_hull_meV_per_atom": 3, "magnetic_order": "ferromagnetic", "kind_of_order_is_decided_in_this_method": false}, "notes_on_the_results": {"notes": ["Electrons, whose edge lies at the zone-boundary point k = (0, 0.5, 0): 37.3 mₑ at 5° from a, 69 at 6° from the normal to the ac plane and 310 at 3° from the normal to the ab plane, with a harmonic mean of 67. Their density-of-states mass, that of one band with both spins which would hold as many carriers as all their valleys do, is 17.1 mₑ. At the edge's own wavevector, the next band of its spin lies 0.01 eV higher. Among the states within 0.1 eV of the edge, that vertical distance falls to zero. The other spin's edge lies about 0.75 eV higher.", "Holes, whose edge lies at Γ: 2.52 mₑ along a, 100 at 28° from the normal to the ac plane and 270 at 31° from c, with a harmonic mean of 7.31. Their density-of-states mass, that of one band with both spins which would hold as many carriers as all their valleys do, is 6.72 mₑ. At the edge's own wavevector, the next band of its spin lies 0.01 eV lower. Among the states within 0.1 eV of the edge, that vertical distance falls to zero. The other spin's edge lies about 1.70 eV lower.", "HSE06 puts the conduction bottom at zone-boundary point k = (−0.5, 0.5, 0.5), so the electrons' masses may differ from these.", "The gap of these bands, 2.34 eV, is well under HSE06's, 4.05, but HSE06 can overstate the gaps of such compounds, so either may be the nearer.", "The remaining notes are on the crystal's structure and ground state.", "The magnetic order is undecided, since the lowest states are too close to rank with confidence."], "on_the_method": {"known_error": "We have no test on magnets or on bands as narrow as its electrons' and holes', whose masses depend strongly on the functional and the U, and whose real carriers often hop as small polarons."}}, "run_times": {"this_property": ["r²SCAN+U+rVV10 single point with band energies, 5 runs (80 atoms, 72 k-points, spin-polarised): from 2.3 min (bands at 1 k-point) to 11 min (bands at 320 k-points) on 16 vCPUs, summing to 35 min.", "BoltzTraP2, band interpolation and Boltzmann transport (80 atoms, 12 bands, 211 irreducible k-points): 4 s on 4 vCPUs (AMD EPYC).", "Together these used 9.3 vCPU-hours."]}}